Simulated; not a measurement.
{"formula": "La8PdAg2", "space_group": "C2/m", "property": "orbital make-up of the electronic states", "method": {"name": "r²SCAN, with Löwdin's projections of the states", "program": "our DFT code", "known_error": "In our tests on 61 crystals, our DFT code and VASP agreed within 0.05 eV on a centre and 1 point on a share nine times in ten, but another choice of orbitals often changes a share by 10 to 60% of itself, and typically moves a centre by 0.1 eV, or by 0.3 for an early metal's d and 0.7 for a metal's p."}, "notes": ["Our DFT code projects the states on free atoms' orbitals, made orthogonal by Löwdin's method, and our own script averages over energy, so counts and shares are approximate.", "A shell's centre is the mean energy of the middle 80% of its filled states, over all its element's atoms, and its marks are the means around their 10% and 90% points. Its count includes its share of the bonds, so a formally empty shell has one too.", "Energies are from the Fermi level, and states are counted down to −12 eV, or −17 for La 5d. A shell may have gaps between its marks, so its centre is a mean and needn't be a level. Weight in a distant band can pull a mark far out, and the centre too.", "Densities of states are of both spins, and are converged to about 5%, except beside narrow peaks and in dips. Those at the Fermi level are averaged over about 0.1 eV, so beside a steep edge they take in its tail.", "The rest of the states lies in shells that aren't named, such as most elements' outer s, or in no orbital, as between the atoms. Most metals' empty p shells aren't projected on, so their neighbours' counts and shares take in part of that weight.", "The d shell of La is wide enough to take in part of the neighbours' states, so its weight in the filled states and at the Fermi level can be too high.", "The f shell of La is empty in the free atom, so its count is mixed in from other states, and its weight in the filled states and at the Fermi level depends much on the projection."], "structure": {"cell": {"a": 19.197, "b": 5.398, "c": 7.061, "beta": 109.99}, "sites": [["La", "4i", 0.0896, 0, 0.46], ["La", "4i", 0.1679, 0, 0.0129], ["La", "4i", 0.2969, 0, 0.6666], ["La", "4i", 0.4798, 0, 0.2032], ["Pd", "2a", 0, 0, 0], ["Ag", "4i", 0.331, 0, 0.2661]], "relaxed_in": "r²SCAN", "starting_structure": "a calculated one from the Alexandria database"}, "values": {"filled_shells": {"La 5d": {"electrons_per_atom": 2.3, "centre_eV": -1.19, "lower_mark_eV": -3.5, "upper_mark_eV": -0.2}, "La 4f": {"electrons_per_atom": 0.1, "centre_eV": -1.04, "lower_mark_eV": -3.9, "upper_mark_eV": -0.1}, "Pd 4d": {"electrons_per_atom": 9.2, "centre_eV": -3.35, "lower_mark_eV": -3.6, "upper_mark_eV": -2.8}, "Ag 4d": {"electrons_per_atom": 9.7, "centre_eV": -5.16, "lower_mark_eV": -5.3, "upper_mark_eV": -5.1}}, "states_at_the_fermi_level_per_eV_per_atom": 0.84, "mean_states_per_eV_per_atom_in_ranges_from_the_fermi_level": {"−1.5 to 0 eV": 1.05, "−0.3 to 0 eV": 0.97, "0 to 0.3 eV": 0.98, "0 to 1.5 eV": 1.58}, "shares_at_the_fermi_level_percent": {"La 5d": 74, "La 4f": 9, "Pd 4d": 2, "Ag 4d": 1, "the rest": 14}, "states_at_the_fermi_level_per_eV_per_atom_of_its_element": {"La 5d": 0.86, "La 4f": 0.1, "Pd 4d": 0.17, "Ag 4d": 0.043}}, "ground_state": {"method": "r²SCAN", "program": "our DFT code", "energy_above_hull_meV_per_atom": 25, "magnetic_order": "none"}, "notes_on_the_results": {"notes": ["Within 1.5 eV of the Fermi level the density of states, per eV and atom and averaged over about 0.1 eV, is highest (2.62) at the upper end of that range. Within 1.5 eV of the Fermi level it is lowest (0.84) at the Fermi level."]}, "run_times": {"this_property": ["Our DFT code, r²SCAN single point with density of states (11 atoms, 294 k-points, 1,690-point k-mesh for the density of states): 4.0 min on 16 vCPUs (Intel Xeon)."]}}